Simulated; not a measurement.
{"film": "organosilicate glass (SiCOH) with two methyl groups to three Si", "guest": "Ru", "method": "Plane-wave PAW DFT in our DFT code, at Γ, in fixed periodic cells with one added atom of the guest. Many starts were proposed by a learned potential, and r²SCAN found every structure here, with a cutoff of 330 eV, coarse grids and a held total spin. Energies are single points at those structures, with a free spin and the program's search for lower electronic states, in r²SCAN, r²SCAN+rVV10 and PBEsol at 570 eV, and in HSE06 and DD-PBE0 at 510 eV. (The cutoffs are smooth, and the program's warnings quote their upper ends, 10% higher.) Another method may prefer another site, spin or path than r²SCAN's. DD-PBE0 is PBE0 with 1/ε∞ of exact exchange, here 0.48. A full shell with a wide gap was tested for a magnetic state only in r²SCAN. There is no spin–orbit coupling, and no thermal or zero-point term. A cell's highest filled and lowest empty Kohn–Sham levels are given where they lie at the guest, shifted for its images, which can put them outside the gap.", "cells": "The film is modelled by 5 periodic cells, with no surface, which were chosen from 12 for a low energy and a wide gap. Each was built from chosen groups, with no dangling bond, by Wooten, Winer and Weaire's bond switching on our own rough springs, at a chosen 1.45 g/cm³, so its chemistry is assumed, and a deposited film has more defects. The learned potential PET-MAD-S 1.6 then relaxed each, with or without a brief anneal, and kept whichever of 50 or more local disturbances lowered it, and r²SCAN+rVV10 relaxed it to zero stress. This record uses 4 of them.", "check_against_measurements": "We found no measured energy of solution or charge level to check these against. Ten ions' bonds in silica, two silicate glasses and As₂Se₃ were a mean of 3.7% from those in X-ray absorption, and mostly too long, which missed our mark of 3%. The measured ions have compensating charges nearby, which these lack, and six are in a glass of another composition.", "known_errors": "Cells scatter by a median 0.14 eV, and in 10 trials another seed's first search moved the stablest energy by a mean of 0.15 eV (each about 6% of a typical one), and at worst by 0.65 eV. In cells four times as large, 9 energies at charge +1 moved by a mean of 0.02 eV (about 1%), 16 at +2 by 0.10 eV (2%), and 10 at higher charges by 0.25 eV (5%), and at worst by 0.53 eV. About a tenth of charged sites have a potential that is centred away from the guest, and can be further off. VASP's r²SCAN, at the same structures, differed from 21 energies of solution by a mean of 0.04 eV (1.5%). A search twice as hard found a site over 0.1 eV lower for 16 of 81 charges, and ended that much higher for 3. Real films have rarer and deeper sites, and other defects, than a few small cells do, and their density may differ.", "film_alone": {"atoms_in_a_cell": {"Si": 27, "C": 18, "O": 45, "H": 54}, "density_g_per_cm3": 1.6, "r²SCAN_permittivity_at_Γ_as_a_median_of_three_cells": {"static": 3.08, "optical": 2.09}, "gap_at_Γ_eV": {"r²SCAN": 6.3, "r²SCAN+rVV10": 6.16, "PBEsol": 5.66, "HSE06": 7.13, "DD-PBE0": 9.95}}, "definitions": "An energy of solution is that of moving one atom from its own crystal (hcp Ru, relaxed in each semilocal method on a dense mesh), or from the vacuum, to the lowest site found in a cell. Any electrons go to or from the middle of that method's gap. A real contact sets another Fermi level, and each eV higher adds the charge × 1 eV, so a negative energy needn't mean that the metal dissolves. A charge is the whole cell's, and needn't be the guest's oxidation state. Its images are corrected by Kumagai and Oba's scheme. Charges from −1 to +2 were tried. A learned potential relaxed over 100 starts in a cell, in its voids and its bonds, and at each charge r²SCAN relaxed the lowest few and some others. In cell 4 r²SCAN also started from low sites found there for Ru. In cell 3 r²SCAN also started from low sites found there for Ru. The guest replaces no atom, so a slow reaction with the film could end lower. A charge has values only if r²SCAN leaves no loose electron, hole or spin in the film in at least half of the cells, though the film's own bonds may take up or give a pair of electrons. A level under 0 or over the gap lies in a band. Two of the film's atoms count as bonded up to 0.33 Å over their covalent radii's sum, unless both are Si, Ge, B or P and they share two or more N, O or C neighbours. A bond is listed as broken or made only if their distance also changes by over 0.5 Å, and a metal's contacts with metals, Si or Ge aren't listed.", "stablest_charge_at_mid-gap": {"r²SCAN": "0", "r²SCAN+rVV10": "0", "PBEsol": "0", "HSE06": "0", "DD-PBE0": "+1"}, "its_mean_energy_of_solution_eV": {"from_its_crystal": {"r²SCAN": 3.99, "r²SCAN+rVV10": 4.07, "PBEsol": 4.06}, "from_the_free_atom": {"r²SCAN": -2.28, "r²SCAN+rVV10": -2.6, "PBEsol": -3.71, "DD-PBE0": -1.62}}, "references'_moments_μB": {"the_free_atom": 4.0}, "mean_charge_levels_over_the_valence_edge_eV": {"r²SCAN": {"+2/+1": 0.99, "+1/0": 2.22, "0/−1": 4.96}, "r²SCAN+rVV10": {"+2/+1": 1.01, "+1/0": 2.25, "0/−1": 4.94}, "PBEsol": {"+2/0": 0.85, "0/−1": 4.65}, "HSE06": {"+2/+1": 1.63, "+1/0": 3.22, "0/−1": 5.7}, "DD-PBE0": {"+2/+1": 3.29, "+1/0": 6.01, "0/−1": 7.4}}, "methods_agree_on": {"the_stablest_charge": false, "the_sign_from_its_crystal": true, "the_sign_from_the_free_atom": true}, "by_charge": {"−1": {"mean_from_its_crystal_eV": {"r²SCAN": 5.8, "r²SCAN+rVV10": 5.93, "PBEsol": 5.87}, "mean_from_the_free_atom_eV": {"r²SCAN+rVV10": -0.74, "PBEsol": -1.89, "HSE06": 0.57, "DD-PBE0": 1.85}, "r²SCAN_lowest_sites": {"cell 1": {"from_its_crystal_eV": 5.78, "charge_correction_in_that_eV": 0.5, "film's_bonds_changed": {"broken": {"Si–C": 1, "C–H": 1}}, "neighbours_Å": "H 1.55, C 2.08, C 2.18, Si 2.23, H 2.34", "guest's_Bader_charge_e": -0.04, "cell's_moment_μB": 1.0, "guest's_Hirshfeld_moment_μB": 0.76, "highest_filled_level": {"over_the_film's_valence_edge_eV": 4.63, "share_on_the_guest": 0.47}, "lowest_empty_level": {"over_the_film's_valence_edge_eV": 6.23, "share_on_the_guest": 0.62}, "atoms_within_3.6_Å_of_the_guest_xyz": "H 0.19 -1.50 0.35; C 2.07 0.02 0.19; C -1.69 -0.61 -1.24; Si -0.72 -0.55 2.04; H -0.59 2.11 -0.83; H 0.90 1.60 -1.71; H 2.43 0.01 -0.85; H 2.38 0.98 0.63; H -2.07 0.30 -1.72; H 2.58 -0.77 0.73; H -2.52 -1.02 -0.66; C 0.33 2.45 -1.33; H 0.95 2.98 -0.61; H 1.01 2.53 1.80; O -1.52 -2.01 2.15; O -1.92 0.41 2.76; Si -1.33 -1.82 -2.53; O 0.35 -0.74 3.34"}, "cell 2": {"from_its_crystal_eV": 5.8, "charge_correction_in_that_eV": 0.5, "film's_bonds_changed": {"broken": {"Si–C": 1, "C–H": 1}}, "neighbours_Å": "H 1.55, C 2.09, C 2.20, Si 2.21, H 2.31", "guest's_Bader_charge_e": -0.11, "cell's_moment_μB": 1.0, "guest's_Hirshfeld_moment_μB": 0.77, "highest_filled_level": {"over_the_film's_valence_edge_eV": 4.77, "share_on_the_guest": 0.45}, "lowest_empty_level": {"over_the_film's_valence_edge_eV": 6.38, "share_on_the_guest": 0.62}, "atoms_within_3.6_Å_of_the_guest_xyz": "H 1.27 0.90 0.06; C 1.26 -1.28 -1.08; C -1.03 1.92 0.31; Si 1.10 -0.26 1.90; H -1.33 -1.79 0.58; H -1.60 -1.59 -1.18; H -1.87 1.55 0.92; H 1.15 -1.00 -2.14; H 0.89 -2.30 -0.96; H -0.43 2.52 1.00; H 2.33 -1.30 -0.86; C -2.03 -1.97 -0.25; H -1.88 -0.46 2.30; H 1.43 2.56 -0.79; H -2.96 -1.43 -0.05; O 0.89 0.98 3.01; O 0.67 -1.60 2.81; O 2.78 -0.43 1.89; H -1.15 -0.17 -3.37"}, "cell 3": {"from_its_crystal_eV": 5.68, "charge_correction_in_that_eV": 0.52, "film's_bonds_changed": {"broken": {"Si–C": 1, "C–H": 2}, "made": {"C–C": 1}}, "neighbours_Å": "H 1.59, H 1.63, H 1.98, C 2.14, Si 2.21, O 2.60", "guest's_Bader_charge_e": -0.17, "cell's_moment_μB": 1.0, "guest's_Hirshfeld_moment_μB": 0.71, "highest_filled_level": {"over_the_film's_valence_edge_eV": 5.21, "share_on_the_guest": 0.41}, "lowest_empty_level": {"over_the_film's_valence_edge_eV": 6.67, "share_on_the_guest": 0.51}, "atoms_within_3.6_Å_of_the_guest_xyz": "H -0.56 -0.78 1.26; H -0.55 -1.15 -1.02; H 0.87 0.74 -1.62; C 0.39 2.10 0.04; Si -2.15 0.41 0.26; C 1.17 1.77 -1.19; O 2.48 -0.71 0.26; H -0.46 2.77 -0.13; Si 0.98 2.24 1.74; H 2.25 1.71 -1.05; O 1.93 0.99 2.21; H 0.96 2.42 -2.04; O -2.54 1.71 1.27; O -3.11 -0.81 0.90; O -3.13 0.82 -1.08; Si 3.02 -0.08 1.70; O -0.33 2.30 2.73"}}}, "0": {"mean_from_its_crystal_eV": {"r²SCAN": 3.99, "r²SCAN+rVV10": 4.07, "PBEsol": 4.06}, "mean_from_the_free_atom_eV": {"r²SCAN": -2.28, "r²SCAN+rVV10": -2.6, "PBEsol": -3.71, "DD-PBE0": -0.58}, "r²SCAN_lowest_sites": {"cell 1": {"from_its_crystal_eV": 4.0, "film's_bonds_changed": {"broken": {"Si–C": 1, "C–H": 1}}, "guest's_Bader_charge_e": 0.15, "cell's_moment_μB": 0, "highest_filled_level": {"over_the_film's_valence_edge_eV": 2.58, "share_on_the_guest": 0.78}, "lowest_empty_level": {"over_the_film's_valence_edge_eV": 4.95, "share_on_the_guest": 0.47}}, "cell 2": {"from_its_crystal_eV": 4.14, "film's_bonds_changed": {"broken": {"Si–C": 1, "C–H": 1}}, "neighbours_Å": "H 1.53, C 2.01, C 2.02, Si 2.29", "guest's_Bader_charge_e": 0.02, "cell's_moment_μB": 0, "highest_filled_level": {"over_the_film's_valence_edge_eV": 2.35, "share_on_the_guest": 0.72}, "lowest_empty_level": {"over_the_film's_valence_edge_eV": 4.76, "share_on_the_guest": 0.43}, "atoms_within_3.6_Å_of_the_guest_xyz": "H 1.24 0.87 0.22; C 1.18 -0.57 -1.52; C -0.70 1.87 0.28; Si 1.23 -0.40 1.88; H -1.46 1.54 1.02; H 1.27 -1.66 -1.34; H 0.61 -0.40 -2.44; H -0.95 -2.31 0.53; H -1.13 -2.09 -1.25; H -0.05 2.58 0.81; H 2.17 -0.14 -1.62; H -1.83 -0.84 2.10; C -1.63 -2.40 -0.33; H 1.89 2.18 -0.97; H -2.50 -1.77 -0.16; O 1.03 0.82 2.98; O 0.73 -1.77 2.66; Si -1.54 2.76 -1.13; O 2.85 -0.63 1.70; O -1.44 1.91 -2.50"}, "cell 3": {"from_its_crystal_eV": 3.66, "film's_bonds_changed": {"broken": {"Si–C": 1, "C–H": 2}, "made": {"C–C": 1}}, "neighbours_Å": "H 1.57, H 1.58, H 2.01, C 2.06, Si 2.27, O 2.49, O 2.65", "guest's_Bader_charge_e": 0.02, "cell's_moment_μB": 0, "highest_filled_level": {"over_the_film's_valence_edge_eV": 2.31, "share_on_the_guest": 0.68}, "lowest_empty_level": {"over_the_film's_valence_edge_eV": 5.09, "share_on_the_guest": 0.41}, "atoms_within_3.6_Å_of_the_guest_xyz": "H -0.92 -0.50 -1.17; H -0.70 -0.70 1.24; H 1.01 0.65 -1.60; C 0.16 2.05 -0.15; Si -2.23 0.34 0.24; C 1.11 1.74 -1.28; O 1.65 0.80 1.68; O 2.44 -1.02 0.10; H -0.70 2.66 -0.43; Si 0.82 2.21 1.55; H 2.17 1.88 -1.05; Si 2.92 -0.22 1.46; H 0.86 2.25 -2.21; O -2.58 1.65 1.20; O -3.10 -0.91 0.90; O -3.14 0.69 -1.12; O -0.40 2.23 2.63"}}}, "+1": {"mean_from_its_crystal_eV": {"r²SCAN": 4.92, "r²SCAN+rVV10": 4.89, "PBEsol": 6.14}, "mean_from_the_free_atom_eV": {"r²SCAN": -1.35, "r²SCAN+rVV10": -1.78, "PBEsol": -1.63, "HSE06": -1.21, "DD-PBE0": -1.62}, "r²SCAN_lowest_sites": {"cell 1": {"from_its_crystal_eV": 4.86, "charge_correction_in_that_eV": 0.5, "film's_bonds_changed": "none", "neighbours_Å": "H 2.04, O 2.29, O 2.35, O 2.67, O 2.67", "guest's_Bader_charge_e": 0.78, "cell's_moment_μB": 3.0, "guest's_Hirshfeld_moment_μB": 2.7, "highest_filled_level": {"over_the_film's_valence_edge_eV": 1.94, "share_on_the_guest": 0.82}, "lowest_empty_level": {"over_the_film's_valence_edge_eV": 3.55, "share_on_the_guest": 0.82}, "atoms_within_3.6_Å_of_the_guest_xyz": "H 0.01 1.92 0.70; O -1.18 0.16 -1.95; O -0.15 -1.05 2.10; H 1.69 1.85 -0.05; C 1.08 2.25 0.77; O -0.49 -2.23 -1.39; O 2.09 -1.40 0.91; O -2.55 -0.53 1.28; H 1.51 1.93 1.72; Si 0.98 -2.21 1.79; Si -0.74 -1.27 -2.69; Si -1.65 -0.63 2.63; Si -1.51 1.66 -2.51; O 0.30 -3.35 0.85; O -0.13 2.48 -2.55"}, "cell 2": {"from_its_crystal_eV": 4.97, "charge_correction_in_that_eV": 0.5, "film's_bonds_changed": "none", "neighbours_Å": "O 2.39, O 2.42, O 2.47, O 2.49, O 2.52, O 2.60, O 2.66", "guest's_Bader_charge_e": 0.78, "cell's_moment_μB": 3.0, "guest's_Hirshfeld_moment_μB": 2.67, "highest_filled_level": {"over_the_film's_valence_edge_eV": 2.26, "share_on_the_guest": 0.85}, "lowest_empty_level": {"over_the_film's_valence_edge_eV": 4.18, "share_on_the_guest": 0.84}, "atoms_within_3.6_Å_of_the_guest_xyz": "O 1.37 1.09 -1.63; O -0.94 -1.07 1.95; O -2.16 1.12 -0.41; O -0.38 -0.60 -2.38; O -0.54 2.04 1.38; O 0.78 -2.41 0.57; O 2.54 0.46 0.63; Si 0.44 -1.96 2.10; Si -2.15 1.83 1.08; Si 0.94 0.18 -2.91; Si 2.71 1.39 -0.72; O 1.63 -0.99 2.63; Si -1.52 -1.79 -2.38; Si 2.45 0.36 2.26; O -0.99 -2.93 -1.34; Si 0.46 -3.37 -0.73; O -2.85 -1.08 -1.77; O -2.78 0.76 2.13; Si -3.38 0.31 -1.15"}, "cell 3": {"from_its_crystal_eV": 4.94, "charge_correction_in_that_eV": 0.49, "film's_bonds_changed": "none", "neighbours_Å": "O 2.25, O 2.32, O 2.57", "guest's_Bader_charge_e": 0.78, "cell's_moment_μB": 3.0, "guest's_Hirshfeld_moment_μB": 2.74, "highest_filled_level": {"over_the_film's_valence_edge_eV": 1.77, "share_on_the_guest": 0.89}, "lowest_empty_level": {"over_the_film's_valence_edge_eV": 3.51, "share_on_the_guest": 0.86}}, "cell 4": {"charge_correction_in_that_eV": 0.49, "film's_bonds_changed": "none", "neighbours_Å": "O 2.27, O 2.41, O 2.44, O 2.71", "guest's_Bader_charge_e": 0.79, "cell's_moment_μB": 3.0, "guest's_Hirshfeld_moment_μB": 2.77, "highest_filled_level": {"over_the_film's_valence_edge_eV": 1.85, "share_on_the_guest": 0.89}, "lowest_empty_level": {"over_the_film's_valence_edge_eV": 3.42, "share_on_the_guest": 0.86}}}}, "+2": {"mean_from_its_crystal_eV": {"r²SCAN": 7.08, "r²SCAN+rVV10": 6.96, "PBEsol": 8.01}, "mean_from_the_free_atom_eV": {"r²SCAN": 0.81, "r²SCAN+rVV10": 0.29, "PBEsol": 0.25, "HSE06": 0.72, "DD-PBE0": 0.06}, "r²SCAN_lowest_sites": {"cell 1": {"from_its_crystal_eV": 7.07, "charge_correction_in_that_eV": 2.02, "film's_bonds_changed": "none", "neighbours_Å": "O 2.24, O 2.24, H 2.25, O 2.29, H 2.35, O 2.43", "guest's_Bader_charge_e": 1.34, "cell's_moment_μB": 4.0, "guest's_Hirshfeld_moment_μB": 3.4, "highest_filled_level": {"over_the_film's_valence_edge_eV": -1.28, "share_on_the_guest": 0.84}, "lowest_empty_level": {"over_the_film's_valence_edge_eV": -0.04, "share_on_the_guest": 0.8}}, "cell 2": {"from_its_crystal_eV": 6.96, "charge_correction_in_that_eV": 2.02, "film's_bonds_changed": "none", "neighbours_Å": "O 2.27, O 2.31, O 2.32, O 2.37, O 2.40, O 2.44, O 2.63", "guest's_Bader_charge_e": 1.37, "cell's_moment_μB": 4.0, "guest's_Hirshfeld_moment_μB": 3.37, "highest_filled_level": {"over_the_film's_valence_edge_eV": -0.73, "share_on_the_guest": 0.84}, "lowest_empty_level": {"over_the_film's_valence_edge_eV": 0.22, "share_on_the_guest": 0.82}, "atoms_within_3.6_Å_of_the_guest_xyz": "O -2.05 0.92 -0.33; O 1.42 1.02 -1.51; O -0.31 -0.59 -2.23; O -0.48 1.86 1.40; O -0.85 -1.03 2.00; O 0.76 -2.25 0.53; O 2.49 0.43 0.71; Si -2.12 1.75 1.12; Si 0.48 -2.01 2.14; Si 1.01 0.16 -2.86; Si 2.79 1.35 -0.63; Si -1.44 -1.81 -2.40; O 1.69 -1.08 2.68; O -0.94 -2.95 -1.35; Si 2.50 0.29 2.35; Si 0.50 -3.35 -0.71; Si -3.34 0.22 -1.14; O -2.81 -1.13 -1.83"}, "cell 3": {"from_its_crystal_eV": 7.39, "charge_correction_in_that_eV": 1.98, "film's_bonds_changed": "none", "neighbours_Å": "O 2.05, O 2.14, O 2.17, O 2.23, O 2.56", "guest's_Bader_charge_e": 1.21, "cell's_moment_μB": 2.0, "guest's_Hirshfeld_moment_μB": 1.76, "highest_filled_level": {"over_the_film's_valence_edge_eV": -1.05, "share_on_the_guest": 0.79}, "lowest_empty_level": {"over_the_film's_valence_edge_eV": 0.19, "share_on_the_guest": 0.82}}, "cell 4": {"charge_correction_in_that_eV": 1.92, "film's_bonds_changed": "none", "neighbours_Å": "O 2.16, O 2.29, O 2.33, O 2.42, O 2.43, O 2.59", "guest's_Bader_charge_e": 1.36, "cell's_moment_μB": 4.0, "guest's_Hirshfeld_moment_μB": 3.37, "highest_filled_level": {"over_the_film's_valence_edge_eV": -1.03, "share_on_the_guest": 0.85}, "lowest_empty_level": {"over_the_film's_valence_edge_eV": 0.31, "share_on_the_guest": 0.83}, "atoms_within_3.6_Å_of_the_guest_xyz": "O -0.24 0.97 1.91; O 1.74 -0.61 -1.36; O -1.08 -1.98 -0.59; O -1.29 1.11 -1.72; O 1.48 -1.73 0.85; O -1.97 -0.82 1.47; O 0.83 2.51 -1.28; H 2.39 1.73 0.58; Si -1.82 0.54 2.38; Si -1.75 -2.34 0.89; Si 2.61 -1.57 -0.33; Si -0.06 1.91 -2.50; Si 1.24 -0.74 -2.95; Si 0.98 1.92 2.63; Si -1.34 -2.23 -2.22; O 0.69 0.73 -3.31; C 2.52 1.69 1.67; O 0.06 -1.83 -2.94; Si 0.98 -2.76 2.06; Si -2.71 0.46 -2.31; O -0.58 -3.11 1.70"}}}}, "run_times": ["the guest's starting places, by geometry alone, 4 runs: 13 to 14 s each on 4 vCPUs (AMD EPYC).", "relaxations with a learned potential, and not DFT, 32 runs (145 atoms): 7 to 44 s each on one shared H100.", "relaxations at each charge, in r²SCAN at the searches' cutoff, in our DFT code, 4 runs (145 atoms): 315 to 352 s each on one H200.", "relaxations at each charge, in r²SCAN at the searches' cutoff, in our DFT code, 13 runs (145 atoms): 211 to 2,167 s each on 4 vCPUs (AMD EPYC, AMD EPYC 9755).", "single points in r²SCAN, then r²SCAN+rVV10, then PBEsol, with the search for lower states, in our DFT code, 20 runs (144 to 145 atoms): 49 to 403 s each on 8 vCPUs (AMD EPYC, AMD EPYC 9755, Intel Xeon).", "single points in HSE06, then DD-PBE0, with the search for lower states, in our DFT code, 16 runs (144 to 145 atoms): 18 to 92 s each on one H200.", "relaxations of the film with the guest taken out, in r²SCAN at the searches' cutoff, in our DFT code, 7 runs (144 atoms): 439 to 1,355 s each on 4 vCPUs (AMD EPYC, AMD EPYC 9755).", "single points in r²SCAN, with the search for lower states, in our DFT code, 6 runs (144 atoms): 98 to 239 s each on 8 vCPUs (AMD EPYC, AMD EPYC 9755).", "single points in HSE06, then DD-PBE0, with the search for lower states, in our DFT code, 4 runs (145 atoms): 28 to 40 s each on one H100.", "the free atom in r²SCAN, in our DFT code (1 atoms): 29 s on 8 vCPUs (AMD EPYC).", "the free atom in r²SCAN+rVV10, in our DFT code (1 atoms): 34 s on 8 vCPUs (AMD EPYC).", "the free atom in PBEsol, in our DFT code (1 atoms): 9 s on 8 vCPUs (AMD EPYC).", "the free atom in HSE06, in our DFT code (1 atoms): 70 s on 8 vCPUs (AMD EPYC).", "the free atom in DD-PBE0, in our DFT code (1 atoms): 108 s on 8 vCPUs (AMD EPYC).", "the guest's own crystal, relaxed in r²SCAN, in our DFT code (2 atoms): 16 s on 8 vCPUs (AMD EPYC).", "the guest's own crystal, relaxed in r²SCAN+rVV10, in our DFT code (2 atoms): 17 s on 8 vCPUs (AMD EPYC).", "the guest's own crystal, relaxed in PBEsol, in our DFT code (2 atoms): 9 s on 8 vCPUs (AMD EPYC)."]}